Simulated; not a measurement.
{"layers_of": "acac", "formula": "C5H7O2", "series": "Only the coverage changes.", "abbreviations": {"acac": "acetylacetonate, C5H7O2"}, "face": "CoSi₂(111)", "about": "Part of a network of reactions for the thermal atomic layer deposition of CoSi2 on itself. The slab was cut from the crystal at rev-vdW-DF2's lattice (a = 5.349 Å), and is 10.7 Å thick, with its lowest 50% of atoms held and Si outermost. In rev-vdW-DF2 it had the lowest surface energy of 18 endings of 9 low-index faces that aren't polar, each in its smallest cell, at chemical potentials midway between those of the film's equilibria with its two neighbouring solids. In rev-vdW-DF2's tests of this slab with Cl, CO and an adatom, a finer k-mesh than the energies' moved an energy of adsorption by up to 0.02 eV (1.6%), a wider cell (where the site was the same) by 0.01 eV (1.2%), and more held layers by 0.09 eV (7.5%), where the percentages are of those energies' mean size.", "method": "Plane-wave PAW DFT in our DFT code. rev-vdW-DF2 made the structures and vibrations, from starts that learned potentials proposed, and r²SCAN+rVV10, optB88-vdW and RPBE are single points on those structures. optB88-vdW is close kin to rev-vdW-DF2, so their agreement shows little. RPBE has no dispersion, so it binds large fragments too weakly, to the slab and to each other. A star marks what is adsorbed. Energies are electronic, with no zero-point energy unless they say so. PET-MAD ran with D3 dispersion. The slab is Co48Si96, with its lowest 72 atoms held, in a cell of 1.49 nm² by 32.5 Å, with a dipole correction. Its k-mesh is 2×2 shifted for structures and 3×3 shifted for energies, which are extrapolated from a Gaussian smearing of 0.2 eV. Each energy had a search for lower electronic states. rev-vdW-DF2's also tested for a magnet, and the other methods have spin only where it found one. Each layer is the lowest that was found with every copy whole and touching the slab, and with no atom of the slab over about 1.8 Å from its site. It has to repeat with the cell, so an order that doesn't fit is missed. Copies may not come within bonding distance, of about 1.25 single bonds, except by metal, Si or B atoms, or as bare P. Nothing here tests a layer against breaking up, or against a compound of the film. The cell holds only a few copies, and some counts can't pack evenly in it. So where the binding jumps, and by how much, depends on the cell as well as on the ligand. ", "known_errors": ["Against 9 binding energies of H, O and small molecules on Ru, Rh and Ir, derived from measurements, the mean absolute error was 0.33 eV (29% of the mean size) in rev-vdW-DF2, 0.49 (43%) in r²SCAN+rVV10, 0.33 (29%) in optB88-vdW and 0.29 (25%) in RPBE. In rev-vdW-DF2, all of them were too strong. RPBE's error is mostly that of NH₃ and two alkanes, which it binds too weakly or not at all. In rev-vdW-DF2, 7 differences between them of over 0.2 eV (0.61 on average) were 25% off, and 100% had the right sign. So rev-vdW-DF2 missed our pass mark (0.2 eV and 25%, with differences under 50% off and 85% right in sign). Trends between faces are barely tested. No measured case had a halogen, a precursor or a large ligand, or was on Mo or a compound.", "Against the 7 densest layers seen in vacuum on Ru and Rh, the mean absolute error was 0.10 of a layer (17% of the mean size) in rev-vdW-DF2, 0.14 (23%) in r²SCAN+rVV10, 0.10 (17%) in optB88-vdW and 0.08 (14%) in RPBE. Ours end where one more molecule binds by under 30 kT, partly at assumed temperatures, and Cl's and Br's were 56% and 31% too dense in rev-vdW-DF2, though slow sticking may limit the measured ones. Against 2 measured falls of binding with coverage on Ru, the mean absolute error was 0.18 eV (41% of the mean size) in rev-vdW-DF2, 0.15 (34%) in r²SCAN+rVV10, 0.18 (40%) in optB88-vdW and 0.07 (16%) in RPBE. So rev-vdW-DF2 met our pass mark (20% in the layers, and 0.2 eV and 50% in the falls). No measured case was of a large ligand, or on Mo or a compound.", "For 42 random fragments and faces, a search twice as long from another seed differed by 0.010 eV a copy on average over 216 counts (4% of their mean change with coverage), and 0.24 at worst, where no atom of the slab had moved by over 0.8 Å. Where one had, it was 0.037 eV a copy on average over 69 counts (11% of their mean change with coverage), and 0.23 at worst.", "In 54 random cases with no spin in the narrower cells, VASP's r²SCAN+rVV10 gave the changes in a copy's mean energy with coverage within 0.011 eV of this program's on average (2.4% of their mean size), and 0.05 eV at worst."], "search": "At each count the learned potential PET-MAD began 48 to 112 relaxations, of ordered and random arrangements and of changes to the lowest. Another learned potential also ranked the lowest, with short anneals. DFT relaxed up to 5 of each count, and a lower one may exist.", "reaction": "5 CH4(g) + 2 H2O(g) → acac* + 8.5 H2(g)", "how_to_read": "A further copy's energy is the mean for those added since the row before. Structures have z from the clean slab's highest atom, and leave out H. Distances between copies leave out H.", "clean_face_in_rev-vdW-DF2": {"sides_Å": [[13.1, 0.0], [-6.55, 11.35]], "repeats_of_its_smallest_cell": 12, "work_function_eV": 5.15, "highest_atoms_Å": "Si -2.18 7.56 -1.45; Si 4.37 0.00 -1.45; Si 1.09 1.89 -1.45; Si 1.09 5.67 -1.45; Si 1.09 9.46 -1.45; Si 4.37 3.78 -1.45; Si 4.37 7.56 -1.45; Si 10.92 0.00 -1.45; Si 7.64 1.89 -1.45; Si 7.64 5.67 -1.45; Si -5.46 9.46 -1.45; Si -2.18 3.78 -1.45; Co -1.09 5.67 -0.69; Co -1.09 9.45 -0.69; Co 2.18 0.00 -0.69; Co 2.18 3.78 -0.69; Co 2.18 7.56 -0.69; Co 5.46 1.89 -0.69; Co 5.46 5.67 -0.69; Co 5.46 9.45 -0.69; Co 8.73 0.00 -0.69; Co 8.73 3.78 -0.69; Co -4.37 7.56 -0.69; Co -1.09 1.89 -0.69; Si -3.28 5.67 0.00; Si -3.28 9.45 0.00; Si 0.00 0.00 0.00; Si 0.00 3.78 0.00; Si 0.00 7.56 0.00; Si 3.27 1.89 0.00; Si 3.27 5.67 0.00; Si 3.27 9.45 0.00; Si 6.55 0.00 0.00; Si 6.55 3.78 0.00; Si 6.55 7.56 0.00; Si 9.82 1.89 0.00"}, "layers": [{"copies": 1, "per_nm²": 0.7, "in_rev-vdW-DF2": {"copies_by_their_bonds": {"O to 1 Si (×2)": 1}, "bonds_to_the_slab_Å": {"O–Si": "1.75"}, "mean_bader_charge_e": -1.0, "work_function_eV": 4.17, "largest_move_of_a_slab_atom_Å": 0.18, "structure_Å": "C -1.98 8.85 3.22; C -2.59 10.10 2.72; O -3.37 9.98 1.67; C -2.29 11.35 3.27; C -2.60 12.60 2.72; C -1.98 13.85 3.23; O -3.37 12.72 1.68"}}, {"copies": 2, "per_nm²": 1.3, "mean_of_all_copies_eV": {"rev-vdW-DF2": 4.27, "r²SCAN+rVV10": 4.74, "optB88-vdW": 4.02, "RPBE": 6.23}, "in_rev-vdW-DF2": {"copies_by_their_bonds": {"O to 1 Si (×2)": 2}, "bonds_to_the_slab_Å": {"O–Si": "1.75 to 1.76"}, "to_the_nearest_other_copy_Å": "3.14", "mean_bader_charge_e": -1.04, "work_function_eV": 3.5, "largest_move_of_a_slab_atom_Å": 0.23, "structure_Å": "C 11.72 4.21 3.26; C 12.32 2.98 2.67; O 13.14 3.15 1.67; C 12.02 1.70 3.16; C 12.45 0.46 2.66; C 12.04 -0.83 3.28; O 13.23 0.37 1.61; C -2.06 8.89 3.19; C -2.70 10.13 2.69; O -3.46 10.01 1.63; C -2.44 11.38 3.26; C -2.72 12.63 2.70; C -2.12 13.89 3.21; O -3.45 12.74 1.62"}}, {"copies": 3, "per_nm²": 2.0, "mean_of_all_copies_eV": {"rev-vdW-DF2": 4.31, "r²SCAN+rVV10": 4.84, "optB88-vdW": 4.04, "RPBE": 6.34}, "in_rev-vdW-DF2": {"copies_by_their_bonds": {"O to 1 Si (×2)": 3}, "bonds_to_the_slab_Å": {"O–Si": "1.76 to 1.77"}, "to_the_nearest_other_copy_Å": "3.51", "mean_bader_charge_e": -1.1, "work_function_eV": 3.21, "largest_move_of_a_slab_atom_Å": 0.18, "structure_Å": "C 2.08 2.67 3.24; C 2.54 1.38 2.65; O 3.39 1.49 1.66; C 2.08 0.14 3.12; C 2.42 -1.14 2.67; C 1.79 -2.36 3.23; O 3.32 -1.33 1.73; C 7.83 4.44 3.25; C 6.48 4.68 2.65; O 6.15 3.90 1.66; C 5.64 5.70 3.13; C 4.36 6.04 2.67; C 3.61 7.20 3.24; O 3.75 5.37 1.73; C -0.07 9.92 3.25; C 0.81 10.96 2.66; O 0.30 11.64 1.66; C 2.11 11.19 3.13; C 3.05 12.12 2.67; C 4.43 12.19 3.23; O 2.77 12.99 1.73"}}, {"copies": 4, "per_nm²": 2.7, "mean_of_all_copies_eV": {"rev-vdW-DF2": 4.27, "r²SCAN+rVV10": 4.79, "optB88-vdW": 3.99, "RPBE": 6.42}, "in_rev-vdW-DF2": {"copies_by_their_bonds": {"O to 1 Si (×2)": 4}, "bonds_to_the_slab_Å": {"O–Si": "1.74 to 1.79"}, "to_the_nearest_other_copy_Å": "3.37", "mean_bader_charge_e": -1.16, "work_function_eV": 2.97, "largest_move_of_a_slab_atom_Å": 0.19, "structure_Å": "C 7.29 12.15 3.57; C 7.00 10.92 2.79; O 6.36 11.12 1.67; C 7.45 9.66 3.22; C 7.26 8.41 2.63; C 8.03 7.21 3.05; O 6.42 8.24 1.64; C -4.32 3.01 3.05; C -2.90 2.93 2.62; O -2.62 2.12 1.64; C -1.90 3.72 3.22; C -0.59 3.96 2.79; C 0.34 4.82 3.58; O -0.09 3.51 1.67; C 3.60 10.50 3.57; C 2.67 9.63 2.79; O 3.17 9.17 1.67; C 1.37 9.39 3.22; C 0.37 8.59 2.63; C -1.05 8.67 3.05; O 0.65 7.78 1.64; C 4.02 6.48 3.57; C 3.73 5.24 2.79; O 3.08 5.45 1.67; C 4.17 3.99 3.22; C 3.99 2.73 2.63; C 4.76 1.54 3.05; O 3.14 2.57 1.64"}}, {"copies": 5, "per_nm²": 3.4, "mean_of_all_copies_eV": {"r²SCAN+rVV10": 5.07, "optB88-vdW": 4.22, "RPBE": 6.78}, "in_rev-vdW-DF2": {"copies_by_their_bonds": {"O to 1 Si (×2)": 5}, "bonds_to_the_slab_Å": {"O–Si": "1.72 to 1.86"}, "to_the_nearest_other_copy_Å": "3.05 to 3.29", "mean_bader_charge_e": -1.16, "work_function_eV": 2.62, "largest_move_of_a_slab_atom_Å": 0.27}}, {"copies": 7, "per_nm²": 4.7, "mean_of_all_copies_eV": {"rev-vdW-DF2": 4.74, "r²SCAN+rVV10": 5.14, "optB88-vdW": 4.5, "RPBE": 7.11}, "in_rev-vdW-DF2": {"copies_by_their_bonds": {"O to 1 Si (×2)": 4, "O to 1 Si": 3}, "bonds_to_the_slab_Å": {"O–Si": "1.71 to 1.82"}, "to_the_nearest_other_copy_Å": "2.72 to 3.07", "mean_bader_charge_e": -0.96, "work_function_eV": 3.57, "largest_move_of_a_slab_atom_Å": 1.04}}, {"copies": 8, "per_nm²": 5.4, "mean_of_all_copies_eV": {"rev-vdW-DF2": 5.01, "r²SCAN+rVV10": 5.47, "optB88-vdW": 4.74, "RPBE": 7.4}, "in_rev-vdW-DF2": {"copies_by_their_bonds": {"O to 1 Si": 6, "O to 1 Si (×2)": 2}, "bonds_to_the_slab_Å": {"O–Si": "1.70 to 1.78"}, "to_the_nearest_other_copy_Å": "2.76 to 3.03", "mean_bader_charge_e": -0.87, "work_function_eV": 4.48, "largest_move_of_a_slab_atom_Å": 1.03}}, {"copies": 9, "per_nm²": 6.1, "mean_of_all_copies_eV": {"rev-vdW-DF2": 5.86, "r²SCAN+rVV10": 6.44, "optB88-vdW": 5.53, "RPBE": 8.41}, "in_rev-vdW-DF2": {"copies_by_their_bonds": {"O to 1 Si": 6, "O to 1 Si (×2)": 3}, "bonds_to_the_slab_Å": {"O–Si": "1.71 to 1.79"}, "to_the_nearest_other_copy_Å": "2.39 to 2.73", "mean_bader_charge_e": -0.9, "work_function_eV": 4.2, "largest_move_of_a_slab_atom_Å": 1.36}}], "denser_layers": "The search stopped once further copies bound over 3.5 eV more weakly than a lone one on PET-MAD. Beyond 8 in the cell further copies bind over 3.5 eV more weakly than a lone one in rev-vdW-DF2, so those rows are forced packings. A real layer may saturate well before that, or take up more by rebuilding the face further.", "whether_the_methods_agree_on_further_copies": {"margin_eV": 0.05, "on_each_member's_sign": {"agree": 5, "disagree": 0}, "on_each_pair's_order": {"agree": 6, "disagree": 3, "too_close_to_tell": 1}}, "doubts": ["Some of these results are doubtful; see the notes after them."], "notes_on_the_results": {"doubts": ["With 7, 8, 9 in the cell, atoms of the slab move by up to 1.4 Å, which the listed structures don't show. So those energies include a lifting of atoms or a rebuilding of the face, which wasn't searched for itself. They can lie several eV a cell above the lowest, so no further copy's energy is listed between such a row and the next.", "With 7, 8 in the cell, the slab's top atoms have slid sideways together, by up to 0.8 Å. Whether a thicker slab would do so wasn't tested."]}, "run_times": ["a search for a fragment's layers with the learned potential PET-MAD (270 atoms): 12,859 s on 16 vCPUs (AMD EPYC).", "anneals by molecular dynamics, and relaxations with a learned potential, and not DFT, 8 runs (158 to 270 atoms): 107 to 160 s each on one shared H100.", "relaxations with a learned potential, and not DFT, 8 runs (158 to 270 atoms): 2 to 6 s each on one shared H100.", "rev-vdW-DF2 relaxation of a slab in our DFT code, 34 runs (144 to 270 atoms): 66 to 1,103 s each on 16 vCPUs (AMD EPYC).", "a run of our DFT code that needed more memory, 2 runs (158 to 200 atoms): 424 to 887 s each on 16 vCPUs (AMD EPYC).", "rev-vdW-DF2 single point on a slab in our DFT code, with a search for lower electronic states, 6 runs (158 to 270 atoms): 442 to 667 s each on 32 vCPUs (AMD EPYC).", "r²SCAN+rVV10 single point on a slab in our DFT code, with a search for lower electronic states, 5 runs (144 to 200 atoms): 350 to 508 s each on 16 vCPUs (AMD EPYC).", "optB88-vdW single point on a slab in our DFT code, with a search for lower electronic states, 5 runs (144 to 200 atoms): 122 to 145 s each on 16 vCPUs (AMD EPYC).", "RPBE single point on a slab in our DFT code, with a search for lower electronic states, 5 runs (144 to 200 atoms): 95 to 129 s each on 16 vCPUs (AMD EPYC).", "rev-vdW-DF2 single point on a slab in our DFT code, with a search for lower electronic states, 4 runs (144 to 186 atoms): 60 to 1,270 s each on 16 vCPUs (AMD EPYC).", "r²SCAN+rVV10 single point on a slab in our DFT code, with a search for lower electronic states, 4 runs (214 to 270 atoms): 278 to 331 s each on 32 vCPUs (AMD EPYC).", "optB88-vdW single point on a slab in our DFT code, with a search for lower electronic states, 4 runs (214 to 270 atoms): 90 to 118 s each on 32 vCPUs (AMD EPYC).", "RPBE single point on a slab in our DFT code, with a search for lower electronic states, 4 runs (214 to 270 atoms): 57 to 92 s each on 32 vCPUs (AMD EPYC)."]}